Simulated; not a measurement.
{"formula": "SrRhSn2", "space_group": "Cmcm", "property": "optical response and colour of a metal", "method": {"name": "r²SCAN", "program": "dft", "known_error": "In our tests on 21 metals, its reflectance near 633 nm missed the measured one by 4 percentage points in the median, but by 19 to 28 in copper, TiN and AuAl₂, and in an earlier test by 38 in VN."}, "notes": ["The spectrum is that of independent particles, without local fields or spin–orbit coupling. The free electrons' damping isn't calculated, but taken as 0.1 eV. The transitions between bands are smeared by 0.1 eV, and their lifetimes, which would smooth peaks and dips, are left out.", "A reflectance is a flat surface's at normal incidence, and the colour is that of its mirror reflection in daylight. They and ε are means over polarisations. The film is free-standing and has that mean ε, and the sunlight is AM1.5G. The sphere is far smaller than the wavelength, and a value for a range is a mean over photon energy.", "The lowest plasmon is taken as the first energy at which ε₁ rises through zero with an ε₂ under 2, or under 5 if that zero is sharp. The strongest peak of energy loss can lie far higher. Over 8 eV ε₁ often grazes zero, so the plasmon can be many eV wide, and another zero could have counted. Its energy hasn't been tested against measurement."], "structure": {"cell": {"a": 4.385, "b": 11.728, "c": 7.618}, "sites": [["Sr", "4c", 0, 0.058, 0.25], ["Rh", "4c", 0, 0.7856, 0.25], ["Sn", "8f", 0, 0.3422, 0.0507]], "relaxed_in": "r²SCAN", "starting_structure": "a calculated one from the Alexandria database"}, "values": {"unscreened_plasma_energy_of_free_electrons_eV": 4.34, "least_unscreened_plasma_energy_over_polarisations_eV": 3.48, "polarisation_of_plasmon_and_onset": "along a", "lowest_plasmon_eV": 12.78, "interband_onset_eV": null, "reflectance_percent": {"450 nm": 40, "550 nm": 39, "633 nm": 41, "650 nm": 42}, "permittivity_at_633_nm": {"ε1": 0.32, "ε2": 9.9}, "interband_ε2": {"0.5 eV": 40, "0.75 eV": 27, "1 eV": 27, "1.25 eV": 18, "1.5 eV": 13, "2 eV": 9.6, "3 eV": 11, "5 eV": 6.4}, "colour_CIELAB": {"L*": 69, "a*": 1, "b*": -1, "C*": 1}, "sunlight_absorbed_by_an_opaque_piece_percent": 47, "daylight_through_a_10_nm_film_percent": 40, "width_of_hyperbolic_range_eV": 0.0, "absorption_of_a_small_sphere_in_water_um2_per_um3": {"400 to 700 nm": 19, "700 to 1350 nm": 8.8}, "mean_interband_ε2_from_800_to_2500_nm": 24}, "ground_state": {"method": "r²SCAN", "program": "dft", "energy_above_hull_meV_per_atom": 0, "magnetic_order": "none"}, "notes_on_the_results": {"notes": ["The free electrons' plasma energy is 4.34 eV (4.9 along a, 3.5 along b and 4.5 along c). The plasmon is given for light polarised along a, where the crystal conducts best. That polarisation's ε₁ first rises through zero at 1.88 eV, but with an ε₂ of 9.4 that is too damped to count as a plasmon. The lowest zero that is sharp, or has little loss, is the plasmon at 12.78 eV.", "For light polarised along a, the ε₂ of the transitions between bands is already over 1 at 0.3 eV, the lowest energy that is looked at, so no onset is given. A clear window, in which it stays under 1 just above the plasmon, is looked for only where the plasmon lies under 5 eV.", "At 633 nm, by axis, ε is 0.94 + 9.2i along a, −1.1 + 12i along b and 1.1 + 8.5i along c. Depending on the polarisation, it reflects 39% along a, 47% along b and 37% along c, a contrast of 10 points.", "The absorption of a small sphere of it in water has no strong, clear peak between 0.5 and 5 eV, but rises to 68 μm² per μm³ by 5 eV. The sphere's plasmon needs ε₁ near −3.5 and a small ε₂.", "From 3.29 eV to 4.58 eV, ε₁ is negative for one polarisation and positive for another, and that is the widest of several such stretches. But to count as hyperbolic it has to be larger in size than ε₂ in both, and no such range is 0.05 eV wide. Within that stretch it comes nearest at 4.34 eV, where ε is −0.22 + 9.1i along a, 1.7 + 7.2i along b and −2.4 + 9.8i along c."]}, "run_times": {"this_property": ["r²SCAN single point with independent-particle optics (8 atoms, 288 k-points, 75 empty bands): 32 min on 4 vCPUs (AMD EPYC)."]}}